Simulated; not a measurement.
{"formula": "C10H10FNO3S", "space_group": "P-1", "property": "electric field gradients and quadrupole couplings", "method": {"name": "r²SCAN+rVV10", "program": "dft", "known_error": "In our tests on 74 crystals, 83 quadrupole couplings of various elements lay typically 10% from the measured ones, and within 25% four times in five, though small ones can be far off."}, "notes": ["The gradients are for atoms at rest. Vzz is the tensor's principal value of largest size. A coupling is the size of eQVzz/h, for the isotope's tabulated quadrupole moment Q (Stone, IAEA, INDC(NDS)-0833, 2021). A site's number counts its element's sites in the structure's order.", "Our tests had no ²H, and no ¹⁴N in a molecule. Where water or a CH₃, NH₃ or NH₄ group turns, a measured coupling is an average, and can be far smaller."], "caution": "Some of these results are doubtful; see the notes after them.", "structure": {"cell": {"a": 8.143, "b": 8.197, "c": 8.634, "alpha": 90.29, "beta": 117.3, "gamma": 97.72}, "sites": [["C", "2i", 0.0168, 0.2301, 0.4495], ["C", "2i", 0.0739, 0.0141, 0.2424], ["C", "2i", 0.1081, 0.9869, 0.7874], ["C", "2i", 0.134, 0.8768, 0.6806], ["C", "2i", 0.1963, 0.2349, 0.4706], ["C", "2i", 0.2242, 0.1228, 0.366], ["C", "2i", 0.2308, 0.7123, 0.5167], ["C", "2i", 0.2799, 0.4129, 0.1201], ["C", "2i", 0.302, 0.8442, 0.6743], ["C", "2i", 0.414, 0.726, 0.1056], ["H", "2i", 0.0492, 0.4056, 0.6491], ["H", "2i", 0.1735, 0.3048, 0.0577], ["H", "2i", 0.224, 0.0691, 0.8888], ["H", "2i", 0.2804, 0.4546, 0.2406], ["H", "2i", 0.312, 0.323, 0.5633], ["H", "2i", 0.362, 0.1227, 0.3764], ["H", "2i", 0.4052, 0.836, 0.0344], ["H", "2i", 0.4181, 0.3886, 0.1453], ["H", "2i", 0.4057, 0.755, 0.225], ["H", "2i", 0.4598, 0.3261, 0.8675], ["O", "2i", 0.2456, 0.5224, 0.8199], ["O", "2i", 0.3279, 0.6569, 0.4627], ["O", "2i", 0.4653, 0.8992, 0.7666], ["N", "2i", 0.0429, 0.6766, 0.4554], ["S", "2i", 0.2168, 0.5742, 0.9744], ["F", "2i", 0.1074, 0.9057, 0.1455]], "relaxed_in": "r²SCAN+rVV10", "starting_structure": "a measured one from the Crystallography Open Database"}, "values": {"sites": {"C1": {"Vzz_1e21_V_per_m2": -3.08, "asymmetry": 0.45}, "C2": {"Vzz_1e21_V_per_m2": 4.18, "asymmetry": 0.91}, "C3": {"Vzz_1e21_V_per_m2": 2.71, "asymmetry": 0.05}, "C4": {"Vzz_1e21_V_per_m2": 1.48, "asymmetry": 0.28}, "C5": {"Vzz_1e21_V_per_m2": 2.24, "asymmetry": 0.22}, "C6": {"Vzz_1e21_V_per_m2": 3.23, "asymmetry": 0.27}, "C7": {"Vzz_1e21_V_per_m2": 3.43, "asymmetry": 0.48}, "C8": {"Vzz_1e21_V_per_m2": 2.28, "asymmetry": 0.12}, "C9": {"Vzz_1e21_V_per_m2": 4.56, "asymmetry": 0.12}, "C10": {"Vzz_1e21_V_per_m2": 2.29, "asymmetry": 0.12}, "H1": {"Vzz_1e21_V_per_m2": 2.62, "asymmetry": 0.19, "isotope": "2H", "quadrupole_coupling_size_MHz": 0.181, "highest_NQR_line_MHz": 0.145}, "H2": {"Vzz_1e21_V_per_m2": 2.8, "asymmetry": 0.04, "isotope": "2H", "quadrupole_coupling_size_MHz": 0.193, "highest_NQR_line_MHz": 0.147}, "H3": {"Vzz_1e21_V_per_m2": 2.84, "asymmetry": 0.06, "isotope": "2H", "quadrupole_coupling_size_MHz": 0.196, "highest_NQR_line_MHz": 0.15}, "H4": {"Vzz_1e21_V_per_m2": 2.67, "asymmetry": 0.03, "isotope": "2H", "quadrupole_coupling_size_MHz": 0.185, "highest_NQR_line_MHz": 0.14}, "H5": {"Vzz_1e21_V_per_m2": 2.89, "asymmetry": 0.07, "isotope": "2H", "quadrupole_coupling_size_MHz": 0.2, "highest_NQR_line_MHz": 0.153}, "H6": {"Vzz_1e21_V_per_m2": 2.75, "asymmetry": 0.04, "isotope": "2H", "quadrupole_coupling_size_MHz": 0.19, "highest_NQR_line_MHz": 0.144}, "H7": {"Vzz_1e21_V_per_m2": 2.83, "asymmetry": 0.04, "isotope": "2H", "quadrupole_coupling_size_MHz": 0.196, "highest_NQR_line_MHz": 0.149}, "H8": {"Vzz_1e21_V_per_m2": 2.72, "asymmetry": 0.02, "isotope": "2H", "quadrupole_coupling_size_MHz": 0.188, "highest_NQR_line_MHz": 0.142}, "H9": {"Vzz_1e21_V_per_m2": 2.74, "asymmetry": 0.04, "isotope": "2H", "quadrupole_coupling_size_MHz": 0.189, "highest_NQR_line_MHz": 0.144}, "H10": {"Vzz_1e21_V_per_m2": 2.66, "asymmetry": 0.02, "isotope": "2H", "quadrupole_coupling_size_MHz": 0.184, "highest_NQR_line_MHz": 0.139}, "O1": {"Vzz_1e21_V_per_m2": 16.6, "asymmetry": 0.24, "isotope": "17O", "quadrupole_coupling_size_MHz": 10.3, "highest_NQR_line_MHz": 3.05}, "O2": {"Vzz_1e21_V_per_m2": -15.2, "asymmetry": 0.01, "isotope": "17O", "quadrupole_coupling_size_MHz": 9.41, "highest_NQR_line_MHz": 2.82}, "O3": {"Vzz_1e21_V_per_m2": -17.5, "asymmetry": 0.35, "isotope": "17O", "quadrupole_coupling_size_MHz": 10.8, "highest_NQR_line_MHz": 3.17}, "N": {"Vzz_1e21_V_per_m2": -6.66, "asymmetry": 0.38, "Vzz_axis": "at 90° to the line to its nearest atom, an H", "isotope": "14N", "quadrupole_coupling_size_MHz": 3.29, "highest_NQR_line_MHz": 2.79}, "S": {"Vzz_1e21_V_per_m2": -19.9, "asymmetry": 0.39, "isotope": "33S", "quadrupole_coupling_size_MHz": 33.5, "highest_NQR_line_MHz": 17.2}, "F": {"Vzz_1e21_V_per_m2": 27.7, "asymmetry": 0.15}}}, "ground_state": {"method": "r²SCAN+rVV10", "program": "dft", "energy_above_hull_meV_per_atom": 273, "magnetic_order": "none"}, "notes_on_the_results": {"notes": ["By Löwdin's projections, N's p orbital along the axis of Vzz holds 1.57 electrons, and the two across it 1.24 each on average. These counts move charge from anions to cations, so they compare only between sites with like neighbours, and to about 0.03 electron. In our tests such counts followed large changes of a gradient, but not always those of about 10%.", "Where the asymmetry is near 1, Vzz's sign and axis say little.", "The remaining notes are on the crystal's structure and ground state.", "Its volume ends 5% smaller than in the measured structure from which it began. The calculation leaves out thermal and zero-point expansion.", "In our tests on crystals of molecules, so narrow a gap in r²SCAN+rVV10 was typically 25 to 40% narrower than HSE06's, which may itself be too narrow."]}, "run_times": {"this_property": ["r²SCAN+rVV10 single point with electric field gradients (52 atoms, 96 k-points): 29 s on 16 vCPUs (Intel Xeon).", "r²SCAN+rVV10 single point (52 atoms, 96 k-points): 43 s on 16 vCPUs (AMD EPYC).", "Together these used 19 vCPU-minutes."]}}